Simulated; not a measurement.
{"formula": "Sc4GeSiN", "space_group": "Cmcm", "property": "magnetic ground state among collinear orders", "method": {"name": "r²SCAN", "program": "dft", "known_error": "On metals with no moment on V to Ni or in an f shell in our tests, it told rightly whether a magnet has a net moment or is an antiferromagnet in 4 of 7, gave moments to 7 of 18 that have no magnetic order, and made weak magnets' moments several times too large. Its competing phases and elements may have used any of our builds. Put on one zero, their energies agreed within 0.13 meV per atom in nine of ten, but about one magnetic run in fifty ended in another state."}, "notes": ["The moments are spins alone, and a site's is that within a sphere whose radius is about 0.4 of its atom's shortest bond.", "A label such as Sc1 counts that element's sites, in the structure's order.", "The polarisation is averaged over about 0.1 eV."], "caution": "Some of these results are doubtful; see the notes after them.", "structure": {"cell": {"a": 5.976, "b": 14.241, "c": 5.975}, "sites": [["Sc", "4c", 0, 0.0845, 0.25], ["Sc", "4c", 0, 0.4144, 0.25], ["Sc", "8d", 0.25, 0.25, 0], ["Ge", "4c", 0, 0.6093, 0.25], ["Si", "4c", 0, 0.8894, 0.25], ["N", "4c", 0, 0.2509, 0.25]], "relaxed_in": "r²SCAN", "starting_structure": "a calculated one from the Alexandria database"}, "values": {"magnetic_order": "ferromagnetic", "kind_of_order_is_decided_in_this_method": false, "net_moment_μB_per_formula_unit": 0.7, "magnetisation_T": 0.064, "site_moments_μB": {"Sc1": 0.15, "Sc2": 0.1, "Sc3": 0.06}, "spin_polarisation_at_fermi_level_percent": 50, "list_of_orders": [{"order": "parallel spins", "energy_meV_per_magnetic_atom": 0}, {"order": "no moments", "energy_meV_per_magnetic_atom": 4.5}]}, "ground_state": {"method": "r²SCAN", "program": "dft", "energy_above_hull_meV_per_atom": 83}, "notes_on_the_results": {"notes": ["By their coarse meshes of k-points, the list's energies can be several meV off.", "The magnetic order is undecided, since the lowest states are too close to rank with confidence. One of them has no moments, and the values are for another. The pairs that N bridges at over 140° are Sc–N–Sc at 4.70 Å (180°). DFT often gives a metal weak moments that the real one lacks, so this one's may not be real.", "This is the lowest state found from ten collinear starts. The list's distances and energies, per magnetic atom, are from rougher runs with fewer k-points, on the structure relaxed from parallel spins. With the two compared states relaxed and with the full k-points, the best other state lies 3.8 meV per magnetic atom higher. The atoms that count as magnetic here are half of the Sc."]}}